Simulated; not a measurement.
{"formula": "LiCa3OsO6", "space_group": "R-3c", "property": "sound speeds, the Debye temperature, and rough estimates of the thermal conductivity", "method": {"name": "Christoffel's equation for sound, starting from the crystal as relaxed in PBEsol", "program": "dft", "run_in": "PBEsol", "by_quantity": ["Debye temperature, longitudinal speed of sound, transverse speed of sound: PBEsol, from the elastic constants"], "in_general": "The elastic constants, from strained cells in the ground state's own method, give the speeds and the Debye temperature. Cahill's model gives the conductivity of a glass, and Slack's formula a rough one for the crystal, with no scattering calculated and the anharmonicity guessed from Poisson's ratio. In our test on 51 measured crystals, with r²SCAN's elastic constants, Slack's was typically off by a factor of 2.6, either way. The ground state's own program gives the stresses. Our own scripts fit the elastic constants to them, and apply the published formulas."}, "values": {"longitudinal_sound_speed_of_a_polycrystal_in_km/s": 6.04, "shear_sound_speed_of_a_polycrystal_in_km/s": 3.4, "Debye_mean_of_the_sound_speeds_in_km/s": 3.77, "highest_sound_speed_in_any_direction_in_km/s": 6.36, "lowest_sound_speed_in_any_direction_in_km/s": 3.1, "acoustic_impedance_of_a_polycrystal_in_MRayl": 31.8, "Debye_temperature_from_the_elastic_constants_in_K": 493, "least_lattice_thermal_conductivity_at_300_K_by_Cahill's_model_in_W/(m_K)": 1.16, "lattice_thermal_conductivity_at_300_K_by_Slack's_formula_in_W/(m_K)": 5.5}, "structure": {"cell": {"a": 9.187, "c": 10.692}, "sites": [["Li", "6a", 0, 0, 0.25], ["Ca", "18e", 0.3552, 0, 0.25], ["Os", "6b", 0, 0, 0], ["O", "36f", 0.0272, 0.1846, 0.3931]], "relaxed_in": "PBEsol", "starting_structure": "a measured one from the Crystallography Open Database"}, "notes_on_the_results": {"notes": ["Sound, from the elastic constants by the DFT code's PBEsol: in a polycrystal 6.04 km/s lengthwise and 3.40 in shear, from a bulk modulus of 111 GPa, a shear modulus of 60.9 GPa and a density of 5.27 g/cm³. Its acoustic impedance is 31.8 MRayl.", "The three waves' speeds in km/s are 5.98, 3.51 and 3.10 along a; 6.36, 3.50 and 3.50 along c. Over all directions they range from 3.10 to 6.36.", "Debye temperature: 493 K, from a mean speed of 3.77 km/s, which is over the single crystal's directions and weights the slowest waves most.", "Cahill's model gives 1.16 W/(m K) at 300 K for the conductivity that its lattice would have as a glass, which is roughly the least that it could have.", "Slack's formula gives 5.5 W/(m K) at 300 K, for 22 atoms in the primitive cell and a Grüneisen parameter of 1.59, which is only guessed from Poisson's ratio, 0.27. No scattering of phonons was calculated."]}, "run_times": {"this_calculation": ["PBEsol relaxation in a fixed cell for the elastic constants, 5 runs (22 atoms, 256 k-points, spin-polarised): from 12 s (2 steps) to 2.9 min (4 steps) on 16 vCPUs, summing to 8.4 min."]}}